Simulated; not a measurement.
{"formula": "W3MoS8", "space_group": "P-6m2", "property": "piezoelectric response", "method": {"name": "r²SCAN+rVV10, from the Berry phases and stresses of strained cells, the Born charges and the vibrations at Γ, at 0 K, with the response to a field in r²SCAN", "program": "dft", "known_error": "In our tests of r²SCAN on three crystals like wurtzite, d₃₃ was 2 to 20% from the measured one, and a soft crystal's coefficients, or those whose electrons' and atoms' parts largely cancel, can be much further off."}, "notes": ["The coefficients are the independent ones of one domain, in Voigt's notation, with x along a and y in the plane of a and b. e is for a held strain, and d for a free crystal.", "The values leave out spin–orbit coupling."], "caution": "Some of these results are doubtful; see the notes after them.", "structure": {"cell": {"a": 3.171, "c": 24.954}, "sites": [["W", "1a", 0, 0, 0], ["W", "2h", "1/3", "2/3", 0.2503], ["Mo", "1b", 0, 0, 0.5], ["S", "2g", 0, 0, 0.1876], ["S", "2g", 0, 0, 0.3129], ["S", "2h", "1/3", "2/3", 0.0626], ["S", "2h", "1/3", "2/3", 0.4376]], "relaxed_in": "r²SCAN+rVV10", "starting_structure": "a calculated one from the Alexandria database"}, "values": {"largest_longitudinal_e_C_per_m2": 0.04, "largest_longitudinal_d_pC_per_N": 0.2, "largest_shear_d_pC_per_N": 0.5, "size_of_hydrostatic_d_pC_per_N": 0.0, "largest_longitudinal_g_mV_m_per_N": 1.9, "largest_thickness_coupling_k2_percent": 0.0, "largest_shear_thickness_coupling_k2_percent": 0.0, "largest_clamped_film_e31f_C_per_m2": 0.05, "largest_harvesting_figure_GPa": 0.0, "e_C_per_m2": {"e22": -0.04}, "d_pC_per_N": {"d22": -0.2}, "elastic_constants_GPa": {"C11": 250, "C12": 59.9, "C13": 10.1, "C33": 49.0, "C44": 15.8}}, "ground_state": {"method": "r²SCAN+rVV10", "program": "dft", "energy_above_hull_meV_per_atom": 0, "magnetic_order": "none"}, "notes_on_the_results": {"notes": ["The longitudinal e is largest in size along the lattice's [1 −1 0], at −0.04 C/m². Of that, −0.03 comes from the electrons with the atoms held, and −0.01 from the atoms' shifts.", "A plate's most nearly longitudinal thickness vibration has a coupling k² of under 0.1%, however the plate is cut. A shear thickness vibration's k² is under 0.1% in any cut.", "In a film that its substrate holds in the plane, the transverse coefficient e₃₁,f, which is the charge on its faces for a stretch in the plane, is up to 0.05 C/m² in size, with the film's normal along the lattice's [1 −1 0]. With that normal, e₃₁,f is +0.05 C/m² for a stretch along (x, y, z) = (0.50, 0.87, 0.00), against 0.00 for one across that. Of the +0.05, +0.04 comes from the electrons with the atoms held, and +0.01 from the atoms' shifts. The harvesting figure e₃₁,f²/ε is under 0.1 GPa.", "In size, the largest longitudinal d is 0.2 pC/N, along the lattice's [1 −1 0]. The largest voltage coefficient g of a plate with electrodes on its faces, which is d over the free crystal's permittivity, both along its normal, is 1.9 mV m/N, along the lattice's [1 −1 0]. The largest shear coefficient of any cut is 0.5 pC/N in size, with the field along a, and the shear in a plane that contains the field. The crystal isn't polar, so an equal pressure on all sides gives no polarisation.", "No total e here reaches 0.1 C/m², and two programs' values can differ by 0.02 C/m², so e and the figures that follow from it are rough.", "The lowest vibration at Γ, at 18 cm⁻¹, is too near zero to tell whether the crystal would distort.", "The remaining notes are on the crystal's structure and ground state.", "The crystal's relaxation began in space group P3m1 with 12 atoms in the primitive cell, and ended within 0.03 Å of the higher symmetry of space group P-6m2.", "At its size, the gap in r²SCAN+rVV10 is typically 20 to 40% too narrow, by our tests, and can be under half the real one."]}, "run_times": {"this_property": ["r²SCAN+rVV10 finite-difference Γ-point phonons with their ground state (12 atoms, 162 k-points): 58 s on 16 vCPUs (AMD EPYC).", "r²SCAN DFPT permittivity and Born charges with their ground state (12 atoms, 162 k-points, 162-point k-mesh for the density and further k-points of its own for the field's response): 23 s on 16 vCPUs (AMD EPYC).", "r²SCAN+rVV10 single point with Berry-phase polarisation, 3 runs (12 atoms, 242 k-points): 50 to 65 s each on 4 vCPUs (AMD EPYC), summing to 2.8 min.", "r²SCAN+rVV10 single point with Berry-phase polarisation, 2 runs (12 atoms, 242 k-points): 41 s to 2.9 min each on 16 vCPUs.", "Together these used 90 vCPU-minutes."]}}